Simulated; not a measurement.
{"formula": "C5H9Br4FeN2", "space_group": "P2_1", "property": "band gap and magnetic moments under pressure", "method": {"name": "r²SCAN+rVV10, from cells of slightly less and more volume with the shape and atoms relaxed, at 0 K", "program": "dft", "known_error": "In our tests of r²SCAN on nine mostly stiff crystals without moments, the gap's dE/d ln V was on average 1.0 eV from the measured one and its dE/dP 7 meV per GPa, though a soft crystal's error per GPa can be many times that, and those tests say nothing of a magnet's slopes."}, "notes": ["Its molecules, chains or layers are only weakly bound to one another, so the modulus, and any slope per GPa, is rough.", "The remaining notes are on the crystal's structure and ground state.", "Without a U, the gap in r²SCAN+rVV10 of a compound with moments on an open d shell can be several times too narrow.", "r²SCAN+rVV10 can choose the wrong magnetic order, or give one to a crystal that really has none."], "caution": "Some of these results are doubtful; see the notes after them.", "structure": {"cell": {"a": 6.684, "b": 14.039, "c": 6.483, "beta": 90.06}, "sites": [["N", "2a", 0.0877, 0, 0.46], ["N", "2a", 0.1228, 0.4002, 0.4088], ["H", "2a", 0.0998, 0.0672, 0.1742], ["H", "2a", 0.0264, 0.8753, 0.8787], ["H", "2a", 0.1754, 0.1381, 0.3875], ["H", "2a", 0.2758, 0.2954, 0.248], ["H", "2a", 0.1743, 0.459, 0.7108], ["H", "2a", 0.2952, 0.0057, 0.713], ["H", "2a", 0.336, 0.0464, 0.2927], ["H", "2a", 0.43, 0.386, 0.3522], ["H", "2a", 0.3243, 0.2986, 0.5189], ["Fe", "2a", 0.2385, 0.7069, 0.2294], ["C", "2a", 0.0263, 0.9129, 0.7341], ["C", "2a", 0.0832, 0.4536, 0.5739], ["C", "2a", 0.1814, 0.0673, 0.3194], ["C", "2a", 0.159, 0.9757, 0.6518], ["C", "2a", 0.3, 0.3412, 0.381], ["Br", "2a", 0.1032, 0.2188, 0.8523], ["Br", "2a", 0.2772, 0.6945, 0.586], ["Br", "2a", 0.3988, 0.8462, 0.1173], ["Br", "2a", 0.3687, 0.5681, 0.0775]], "relaxed_in": "r²SCAN+rVV10", "starting_structure": "a measured one from the Crystallography Open Database"}, "values": {"gap_slope_with_pressure_meV_per_GPa": -40.8, "gap_slope_with_log_volume_eV": 0.4, "least_direct_gap_slope_with_log_volume_eV": 0.47, "log_moment_slope_with_log_volume": 0.04, "hydrostatic_bulk_modulus_GPa": 9.8}, "ground_state": {"method": "r²SCAN+rVV10", "program": "dft", "energy_above_hull_meV_per_atom": 167, "band_gap_eV": 1.95, "magnetic_order": "antiferromagnetic"}, "notes_on_the_results": {"notes": ["With 2% less and more volume (steps of 0.02 in ln V), and the shape and atoms relaxed, in the same magnetic order, the pressure changes by +0.21 and −0.18 GPa, which is a bulk modulus of 9.8 GPa. Each 1% of volume changes a by 0.30%, b by 0.37% and c by 0.33%, and the angles too.", "The r²SCAN+rVV10 gap changes by −8 meV when squeezed and by +8 meV when stretched, so dE/d ln V is 0.40 eV and dE/dP is −40.8 meV per GPa.", "The least direct gap changes by −13 meV when squeezed and by +6 meV when stretched, so its dE/d ln V is 0.47 eV and its dE/dP is −47.8 meV per GPa. The two sides differ, so that slope is rough.", "The integral of the spin density's size, which is 0.24 μB per atom, changes by −0.07% when squeezed and by +0.07% when stretched, so d ln m/d ln V is 0.04.", "Its elastic constants didn't settle whether the structure is mechanically stable, and these results are for it with its symmetry kept.", "A slope of under 1 eV in the volume is within the method's error, so even its sign is unsure.", "The remaining notes are on the crystal's structure and ground state.", "The crystal's relaxation moved far from the starting structure.", "Its volume ends 7% smaller than in the measured structure from which it began. The calculation leaves out thermal and zero-point expansion."]}, "run_times": {"this_property": ["r²SCAN+rVV10 relaxation in a fixed cell, 9 runs (84 atoms, 32 k-points, spin-polarised): from 3.3 min (7 steps) to 14 min (9 steps) on 16 vCPUs, summing to 63 min.", "r²SCAN+rVV10 single point with band energies, 3 runs (84 atoms, 32 k-points, bands at 27 k-points, spin-polarised): 2.2 to 3.5 min each on 16 vCPUs, summing to 8.5 min.", "Together these used 19 vCPU-hours."]}}